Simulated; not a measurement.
{"material": "amorphous Sc₂O₃ on GaAs", "family": "amorphous insulators on silicon, germanium and other cubic channels", "design": {"channel": "GaAs", "host": "Sc", "guest": "Sc", "share": 0.3, "nitrogen": 0}, "what": "one periodic stack of amorphous Sc₂O₃ and GaAs(001), with two interfaces", "formula": "Ga48Sc54As40O93", "method": "A stack is periodic, with two abrupt interfaces on GaAs(001), and has no native oxide, interlayer, hydrogen or fixed charge. Both of the channel's faces end in Ga. The insulator has just enough extra anions to take the electrons of the faces' cut bonds. The insulator was melted and quenched between the faces by the learned potential PET-MAD, with every mass set to 25 u, under restraints that keep the channel whole, its back bonds free of anions, the anions apart and the film unpolarised. Then r²SCAN relaxed it for up to about eight steps at one k-point, with the channel's inner planes held, and lined up the two sides by the potentials at their atoms. The insulator's edges are medians over 6 cells of the glass alone, which PET-MAD quenched and r²SCAN relaxed. They are from PBE0 with 1/ε∞ of exact exchange, in one snapshot of PET-MAD's zero-point and 300 K vibrations. The channel's edges are HSE06's at r²SCAN's lattice, with the valence edge raised as spin–orbit coupling raises r²SCAN's. The code is our DFT code, but for the channel's lattice and spin–orbit shift and the glass's ε∞, which are VASP's.", "check_against_measurements": {"summary": "This method failed its check, against internal photoemission from one group on 12 channels and photoemission from seven groups on silicon. Between channels, a change in the insulator's conduction edge over the channel's valence edge was 0.68 eV off (root mean square), where 0.5 was allowed and predicting no change gives 0.70. A change of insulator was 0.69 eV off for electrons, against 0.64, and 0.87 for holes, against 0.92. Without silica, both were about twice as far off as predicting no change. Against internal photoemission, the conduction edges of insulators other than silica lay 0.5 eV too low on silicon, on average, and 0.5 eV too high on germanium. Barriers for holes were 0.7 eV too high on average, and Al₂O₃'s and HfO₂'s on silicon 0.9 to 2.3 eV too high. Nine of the alloy channels weren't compared, SiGe among them. The channel's gap, which the barrier for electrons subtracts, is unchecked, as are the density, the permittivity and the bonds.", "properties": {}}, "caveats": ["The potential feels no long-range field, and it sets where the ions near the interface end up, and so the interface's dipole. Melting eight pairs again in r²SCAN moved their mean barriers by up to 0.7 eV, and the standard errors leave that out.", "A stack has a gap if r²SCAN gives it over 0.3 eV at its one k-point. The others are averaged in, and the mean is unsound if they are the majority.", "By our own rule, a cell is partly crystallised if its cations' strongest Bragg peak is over half a perfect crystal's. Glassy ones have 0.15 to 0.4 of it, and some lie between.", "The hybrid's gaps of these glasses can miss those of real films by about 2 eV either way. Silica's is 9.9 eV against a measured 8.9 (Afanas'ev and Stesmans, 2000)."], "this_stack": {"electron_barrier_ev": 1.982, "hole_barrier_ev": 2.564, "r2scan_gap_at_one_k_point_ev": 1.798}, "mean_of_all_stacks": {"electron_barrier_ev": 1.903, "hole_barrier_ev": 2.642, "percent_with_a_gap": 100.0}, "partly_crystallised": false, "strongest_bragg_peak_of_the_cations": 0.413, "mean_atom_of_the_channel_faces": {"bonds_to_insulator_anions": 2.0, "bonds_to_insulator_cations": 0.125, "bonds_along_the_face": 0.0, "share_with_under_four_bonds": 0.0}, "largest_force_left_ev_angstrom": 0.056, "quench_ps": 13.8, "structure_from_learned_potential": {"lattice_angstrom": [[11.336, 0.0, 0.0], [0.0, 11.336, 0.0], [0.0, 0.0, 30.928]], "sites_fractional": [["Ga", 0.0155, 0.017, 0.4642], ["Ga", 0.2304, 0.2472, 0.4628], ["Ga", 0.0477, 0.5564, 0.4526], ["Ga", 0.2525, 0.7697, 0.4584], ["Ga", 0.5367, 0.0055, 0.4659], ["Ga", 0.7044, 0.2445, 0.4635], ["Ga", 0.523, 0.5417, 0.4596], ["Ga", 0.7522, 0.7247, 0.4611], ["As", 0.1277, 0.3828, 0.414], ["As", 0.3799, 0.1239, 0.421], ["As", 0.1222, 0.8858, 0.4122], ["As", 0.3844, 0.6461, 0.4128], ["As", 0.6142, 0.3828, 0.4127], ["As", 0.8682, 0.1333, 0.4214], ["As", 0.6358, 0.871, 0.4159], ["As", 0.8836, 0.6326, 0.407], ["Ga", 0.9965, 0.2519, 0.3694], ["Ga", 0.2555, 0.0061, 0.3687], ["Ga", 0.0055, 0.7597, 0.3641], ["Ga", 0.2585, 0.5063, 0.368], ["Ga", 0.4956, 0.2492, 0.3685], ["Ga", 0.7563, 0.004, 0.3695], ["Ga", 0.5076, 0.7591, 0.3657], ["Ga", 0.7514, 0.499, 0.3665], ["As", 0.125, 0.125, 0.3207], ["As", 0.375, 0.375, 0.3207], ["As", 0.125, 0.625, 0.3207], ["As", 0.375, 0.875, 0.3207], ["As", 0.625, 0.125, 0.3207], ["As", 0.875, 0.375, 0.3207], ["As", 0.625, 0.625, 0.3207], ["As", 0.875, 0.875, 0.3207], ["Ga", 0.0, 0.0, 0.2749], ["Ga", 0.25, 0.25, 0.2749], ["Ga", 0.0, 0.5, 0.2749], ["Ga", 0.25, 0.75, 0.2749], ["Ga", 0.5, 0.0, 0.2749], ["Ga", 0.75, 0.25, 0.2749], ["Ga", 0.5, 0.5, 0.2749], ["Ga", 0.75, 0.75, 0.2749], ["As", 0.125, 0.375, 0.2291], ["As", 0.375, 0.125, 0.2291], ["As", 0.125, 0.875, 0.2291], ["As", 0.375, 0.625, 0.2291], ["As", 0.625, 0.375, 0.2291], ["As", 0.875, 0.125, 0.2291], ["As", 0.625, 0.875, 0.2291], ["As", 0.875, 0.625, 0.2291], ["Ga", 0.0, 0.25, 0.1833], ["Ga", 0.25, 0.0, 0.1833], ["Ga", 0.0, 0.75, 0.1833], ["Ga", 0.25, 0.5, 0.1833], ["Ga", 0.5, 0.25, 0.1833], ["Ga", 0.75, 0.0, 0.1833], ["Ga", 0.5, 0.75, 0.1833], ["Ga", 0.75, 0.5, 0.1833], ["As", 0.125, 0.125, 0.1375], ["As", 0.375, 0.375, 0.1375], ["As", 0.125, 0.625, 0.1375], ["As", 0.375, 0.875, 0.1375], ["As", 0.625, 0.125, 0.1375], ["As", 0.875, 0.375, 0.1375], ["As", 0.625, 0.625, 0.1375], ["As", 0.875, 0.875, 0.1375], ["Ga", 0.0045, 0.0001, 0.0886], ["Ga", 0.2477, 0.2508, 0.0901], ["Ga", 0.001, 0.5062, 0.0909], ["Ga", 0.2502, 0.7514, 0.0879], ["Ga", 0.4976, 0.0023, 0.0905], ["Ga", 0.7439, 0.2527, 0.0926], ["Ga", 0.4987, 0.5007, 0.0912], ["Ga", 0.7506, 0.7525, 0.0907], ["As", 0.1275, 0.3864, 0.0431], ["As", 0.3794, 0.1324, 0.044], ["As", 0.1315, 0.875, 0.0359], ["As", 0.3833, 0.626, 0.0414], ["As", 0.6248, 0.3789, 0.0447], ["As", 0.8709, 0.1338, 0.0469], ["As", 0.6189, 0.8699, 0.044], ["As", 0.885, 0.6378, 0.0443], ["Ga", 0.9529, 0.3057, 0.0075], ["Ga", 0.2752, 0.9981, 0.9943], ["Ga", 0.9873, 0.765, 0.9873], ["Ga", 0.279, 0.4852, 0.9954], ["Ga", 0.4898, 0.2735, 0.996], ["Ga", 0.7594, 0.9888, 0.0051], ["Ga", 0.5362, 0.7169, 0.9935], ["Ga", 0.7499, 0.5159, 0.0039], ["O", 0.3638, 0.2345, 0.6342], ["Sc", 0.5337, 0.1052, 0.5594], ["Sc", 0.1766, 0.2304, 0.84], ["O", 0.896, 0.5778, 0.8137], ["Sc", 0.2255, 0.4033, 0.6545], ["O", 0.1046, 0.1075, 0.5769], ["O", 0.2474, 0.7951, 0.8878], ["O", 0.174, 0.0725, 0.6631], ["Sc", 0.7973, 0.0503, 0.7474], ["O", 0.6795, 0.9981, 0.6895], ["O", 0.379, 0.693, 0.759], ["O", 0.5353, 0.1752, 0.7554], ["O", 0.7599, 0.0116, 0.8661], ["O", 0.0904, 0.3333, 0.7977], ["Sc", 0.6504, 0.3861, 0.8591], ["Sc", 0.5709, 0.356, 0.7491], ["O", 0.5009, 0.7422, 0.9361], ["O", 0.4033, 0.9601, 0.6833], ["Sc", 0.0527, 0.2485, 0.5405], ["Sc", 0.4155, 0.8569, 0.898], ["O", 0.7185, 0.3481, 0.5094], ["O", 0.0651, 0.7048, 0.841], ["Sc", 0.0533, 0.1902, 0.6422], ["O", 0.1472, 0.8578, 0.7535], ["O", 0.0996, 0.614, 0.5672], ["O", 0.028, 0.9287, 0.5149], ["O", 0.2497, 0.539, 0.9393], ["Sc", 0.2133, 0.0144, 0.7806], ["Sc", 0.8209, 0.9109, 0.9197], ["O", 0.5562, 0.7525, 0.5872], ["Sc", 0.773, 0.5487, 0.7675], ["O", 0.5608, 0.8105, 0.7198], ["O", 0.731, 0.4442, 0.5786], ["O", 0.2454, 0.5196, 0.8472], ["O", 0.1226, 0.3275, 0.6021], ["O", 0.5185, 0.4942, 0.8845], ["Sc", 0.3759, 0.1256, 0.9201], ["Sc", 0.8183, 0.5036, 0.5246], ["Sc", 0.5687, 0.4389, 0.5475], ["Sc", 0.5303, 0.012, 0.7281], ["O", 0.1172, 0.546, 0.653], ["O", 0.5456, 0.7884, 0.8489], ["Sc", 0.0615, 0.9598, 0.6957], ["O", 0.9455, 0.5932, 0.4962], ["Sc", 0.7296, 0.8552, 0.8293], ["O", 0.3103, 0.4586, 0.5897], ["O", 0.8936, 0.9054, 0.7296], ["Sc", 0.7761, 0.0868, 0.6447], ["O", 0.3191, 0.6893, 0.5733], ["O", 0.9438, 0.3904, 0.549], ["O", 0.5233, 0.1963, 0.9445], ["O", 0.7698, 0.9701, 0.5887], ["O", 0.0153, 0.7236, 0.9282], ["Sc", 0.2556, 0.5534, 0.5371], ["O", 0.3491, 0.1081, 0.5512], ["Sc", 0.3244, 0.045, 0.6326], ["Sc", 0.6824, 0.8515, 0.5562], ["O", 0.1783, 0.6315, 0.4796], ["O", 0.7646, 0.5163, 0.8908], ["O", 0.9172, 0.8806, 0.8213], ["O", 0.171, 0.8225, 0.6714], ["O", 0.4512, 0.0264, 0.8736], ["O", 0.7065, 0.7256, 0.7811], ["Sc", 0.162, 0.6297, 0.8954], ["Sc", 0.8114, 0.343, 0.6826], ["O", 0.2149, 0.107, 0.9536], ["O", 0.0188, 0.2075, 0.8725], ["Sc", 0.9289, 0.0651, 0.8423], ["Sc", 0.7387, 0.5861, 0.6236], ["O", 0.3803, 0.4835, 0.6725], ["O", 0.3853, 0.3793, 0.9698], ["O", 0.6091, 0.1351, 0.4922], ["O", 0.6781, 0.4142, 0.7965], ["Sc", 0.8953, 0.6322, 0.8764], ["O", 0.3017, 0.8672, 0.503], ["O", 0.6392, 0.5306, 0.7211], ["O", 0.1263, 0.1317, 0.4866], ["O", 0.8999, 0.1537, 0.541], ["O", 0.7659, 0.7612, 0.8877], ["O", 0.1267, 0.0202, 0.8376], ["O", 0.8012, 0.7979, 0.5117], ["Sc", 0.6206, 0.6394, 0.9034], ["Sc", 0.2037, 0.002, 0.5357], ["Sc", 0.9955, 0.7681, 0.7763], ["O", 0.6531, 0.6115, 0.9707], ["Sc", 0.0049, 0.4937, 0.602], ["O", 0.6342, 0.3141, 0.6854], ["O", 0.8999, 0.6667, 0.7298], ["Sc", 0.0547, 0.4982, 0.8178], ["O", 0.5598, 0.232, 0.8517], ["Sc", 0.5143, 0.8032, 0.7847], ["O", 0.8728, 0.2546, 0.6278], ["Sc", 0.1658, 0.7601, 0.6108], ["O", 0.886, 0.1473, 0.7896], ["O", 0.4117, 0.7183, 0.6655], ["O", 0.9814, 0.2509, 0.9537], ["O", 0.8558, 0.6286, 0.5758], ["O", 0.2936, 0.2695, 0.8872], ["Sc", 0.9503, 0.9972, 0.5758], ["O", 0.4904, 0.2933, 0.563], ["O", 0.0181, 0.8309, 0.59], ["O", 0.8564, 0.4171, 0.9766], ["O", 0.0871, 0.3218, 0.6904], ["O", 0.7059, 0.7389, 0.6567], ["Sc", 0.4112, 0.591, 0.6185], ["O", 0.3017, 0.1598, 0.8029], ["Sc", 0.7502, 0.7892, 0.7178], ["O", 0.6671, 0.5954, 0.4862], ["O", 0.5544, 0.4944, 0.6127], ["O", 0.8932, 0.415, 0.7365], ["Sc", 0.6526, 0.1367, 0.9], ["O", 0.398, 0.9452, 0.7725], ["Sc", 0.3095, 0.8209, 0.7121], ["O", 0.1267, 0.5667, 0.7606], ["O", 0.0923, 0.0914, 0.743], ["Sc", 0.4683, 0.1204, 0.815], ["O", 0.716, 0.0288, 0.9495], ["Sc", 0.2953, 0.5505, 0.785], ["O", 0.3813, 0.9566, 0.9516], ["O", 0.5451, 0.9324, 0.5218], ["Sc", 0.4106, 0.8449, 0.5596], ["O", 0.0141, 0.4941, 0.8852], ["O", 0.6517, 0.1861, 0.604], ["Sc", 0.5284, 0.315, 0.6342], ["Sc", 0.5482, 0.8394, 0.6516], ["O", 0.2608, 0.9103, 0.59], ["O", 0.8658, 0.874, 0.9816], ["Sc", 0.4773, 0.59, 0.7139], ["O", 0.4403, 0.5151, 0.5106], ["Sc", 0.7939, 0.2721, 0.5692], ["O", 0.6506, 0.9616, 0.7808], ["O", 0.9816, 0.9761, 0.9052], ["Sc", 0.3588, 0.4298, 0.9029], ["Sc", 0.9674, 0.732, 0.5396], ["Sc", 0.8978, 0.3684, 0.9131], ["O", 0.4248, 0.4572, 0.7589], ["Sc", 0.3117, 0.2812, 0.5705], ["Sc", 0.001, 0.247, 0.7483], ["O", 0.8524, 0.1783, 0.706], ["O", 0.7613, 0.2732, 0.8932], ["O", 0.4922, 0.9733, 0.604], ["O", 0.9501, 0.0323, 0.643], ["Sc", 0.0908, 0.8647, 0.8693], ["Sc", 0.0069, 0.5323, 0.707], ["O", 0.8761, 0.5006, 0.6529], ["O", 0.2194, 0.3328, 0.5154], ["Sc", 0.0613, 0.1239, 0.9268]]}, "structure_after_r2scan": {"lattice_angstrom": [[11.336, 0.0, 0.0], [0.0, 11.336, 0.0], [0.0, 0.0, 30.928]], "sites_fractional": [["Ga", 0.0116, 0.0094, 0.4631], ["Ga", 0.227, 0.24, 0.4626], ["Ga", 0.0393, 0.548, 0.4527], ["Ga", 0.2464, 0.759, 0.4588], ["Ga", 0.5349, 0.9906, 0.4679], ["Ga", 0.6962, 0.2332, 0.4639], ["Ga", 0.521, 0.5312, 0.4605], ["Ga", 0.7481, 0.7207, 0.4571], ["As", 0.1249, 0.3774, 0.4141], ["As", 0.3785, 0.1174, 0.4221], ["As", 0.1209, 0.88, 0.4118], ["As", 0.3821, 0.6385, 0.4141], ["As", 0.6125, 0.3764, 0.4127], ["As", 0.8645, 0.1285, 0.4217], ["As", 0.6313, 0.8667, 0.4143], ["As", 0.8828, 0.628, 0.4059], ["Ga", 0.9938, 0.2488, 0.3695], ["Ga", 0.2541, 0.0039, 0.369], ["Ga", 0.0035, 0.7571, 0.3638], ["Ga", 0.2559, 0.5029, 0.3685], ["Ga", 0.4919, 0.2448, 0.3688], ["Ga", 0.7536, 0.0014, 0.3693], ["Ga", 0.5024, 0.7543, 0.3658], ["Ga", 0.7487, 0.495, 0.3666], ["As", 0.125, 0.125, 0.3207], ["As", 0.375, 0.375, 0.3207], ["As", 0.125, 0.625, 0.3207], ["As", 0.375, 0.875, 0.3207], ["As", 0.625, 0.125, 0.3207], ["As", 0.875, 0.375, 0.3207], ["As", 0.625, 0.625, 0.3207], ["As", 0.875, 0.875, 0.3207], ["Ga", 0.0, 0.0, 0.2749], ["Ga", 0.25, 0.25, 0.2749], ["Ga", 0.0, 0.5, 0.2749], ["Ga", 0.25, 0.75, 0.2749], ["Ga", 0.5, 0.0, 0.2749], ["Ga", 0.75, 0.25, 0.2749], ["Ga", 0.5, 0.5, 0.2749], ["Ga", 0.75, 0.75, 0.2749], ["As", 0.125, 0.375, 0.2291], ["As", 0.375, 0.125, 0.2291], ["As", 0.125, 0.875, 0.2291], ["As", 0.375, 0.625, 0.2291], ["As", 0.625, 0.375, 0.2291], ["As", 0.875, 0.125, 0.2291], ["As", 0.625, 0.875, 0.2291], ["As", 0.875, 0.625, 0.2291], ["Ga", 0.0, 0.25, 0.1833], ["Ga", 0.25, 0.0, 0.1833], ["Ga", 0.0, 0.75, 0.1833], ["Ga", 0.25, 0.5, 0.1833], ["Ga", 0.5, 0.25, 0.1833], ["Ga", 0.75, 0.0, 0.1833], ["Ga", 0.5, 0.75, 0.1833], ["Ga", 0.75, 0.5, 0.1833], ["As", 0.125, 0.125, 0.1375], ["As", 0.375, 0.375, 0.1375], ["As", 0.125, 0.625, 0.1375], ["As", 0.375, 0.875, 0.1375], ["As", 0.625, 0.125, 0.1375], ["As", 0.875, 0.375, 0.1375], ["As", 0.625, 0.625, 0.1375], ["As", 0.875, 0.875, 0.1375], ["Ga", 0.0064, 0.9958, 0.0889], ["Ga", 0.2498, 0.2471, 0.0902], ["Ga", 0.0034, 0.5016, 0.0911], ["Ga", 0.2508, 0.7487, 0.0885], ["Ga", 0.5, 0.9975, 0.091], ["Ga", 0.7496, 0.2472, 0.0929], ["Ga", 0.4995, 0.4976, 0.0912], ["Ga", 0.7522, 0.7501, 0.0911], ["As", 0.125, 0.3768, 0.043], ["As", 0.3747, 0.1184, 0.0448], ["As", 0.1255, 0.864, 0.0369], ["As", 0.3811, 0.6224, 0.0421], ["As", 0.6229, 0.3663, 0.0469], ["As", 0.874, 0.1259, 0.0461], ["As", 0.6196, 0.8648, 0.0443], ["As", 0.8837, 0.6304, 0.0453], ["Ga", 0.9576, 0.2902, 0.0042], ["Ga", 0.2675, 0.9823, 0.9954], ["Ga", 0.9811, 0.7519, 0.9869], ["Ga", 0.2757, 0.4769, 0.9982], ["Ga", 0.4912, 0.2525, 0.9992], ["Ga", 0.7619, 0.9802, 0.0049], ["Ga", 0.5358, 0.7101, 0.9952], ["Ga", 0.7474, 0.5033, 0.0081], ["O", 0.3363, 0.2242, 0.6362], ["Sc", 0.5347, 0.0863, 0.5606], ["Sc", 0.182, 0.2584, 0.8404], ["O", 0.8665, 0.5489, 0.8165], ["Sc", 0.2154, 0.3762, 0.6562], ["O", 0.0984, 0.0947, 0.576], ["O", 0.247, 0.7546, 0.8886], ["O", 0.1629, 0.0483, 0.6615], ["Sc", 0.7895, 0.0323, 0.7465], ["O", 0.6625, 0.971, 0.6868], ["O", 0.3583, 0.6753, 0.7578], ["O", 0.5157, 0.1579, 0.7567], ["O", 0.7501, 0.9928, 0.8658], ["O", 0.0701, 0.3217, 0.7943], ["Sc", 0.642, 0.3667, 0.8581], ["Sc", 0.5528, 0.3373, 0.748], ["O", 0.503, 0.7307, 0.9376], ["O", 0.3867, 0.9417, 0.6836], ["Sc", 0.0451, 0.2352, 0.5386], ["Sc", 0.4087, 0.8353, 0.8983], ["O", 0.7061, 0.337, 0.5102], ["O", 0.047, 0.6787, 0.8422], ["Sc", 0.0455, 0.1702, 0.6396], ["O", 0.1415, 0.844, 0.7463], ["O", 0.0832, 0.5909, 0.5691], ["O", 0.0255, 0.9197, 0.5132], ["O", 0.2498, 0.511, 0.9394], ["Sc", 0.1986, 0.9968, 0.7795], ["Sc", 0.8119, 0.8975, 0.9186], ["O", 0.5388, 0.7343, 0.5888], ["Sc", 0.752, 0.5348, 0.7668], ["O", 0.5385, 0.7937, 0.7201], ["O", 0.7294, 0.4327, 0.5792], ["O", 0.2161, 0.4817, 0.8412], ["O", 0.1171, 0.313, 0.6013], ["O", 0.5191, 0.4748, 0.8884], ["Sc", 0.3686, 0.1051, 0.9219], ["Sc", 0.8033, 0.4944, 0.5237], ["Sc", 0.5619, 0.4149, 0.549], ["Sc", 0.5156, 0.9949, 0.7285], ["O", 0.1076, 0.517, 0.6556], ["O", 0.5289, 0.7808, 0.8482], ["Sc", 0.051, 0.9398, 0.6922], ["O", 0.9356, 0.5787, 0.4968], ["Sc", 0.7076, 0.8385, 0.829], ["O", 0.3082, 0.4442, 0.5889], ["O", 0.8873, 0.889, 0.7268], ["Sc", 0.7631, 0.0581, 0.6422], ["O", 0.3062, 0.6742, 0.5692], ["O", 0.9364, 0.3773, 0.5471], ["O", 0.5148, 0.1882, 0.9445], ["O", 0.7663, 0.9331, 0.5883], ["O", 0.0114, 0.7049, 0.9288], ["Sc", 0.2397, 0.5326, 0.5367], ["O", 0.3434, 0.0948, 0.5521], ["Sc", 0.3138, 0.0295, 0.631], ["Sc", 0.688, 0.8108, 0.5553], ["O", 0.1674, 0.6242, 0.481], ["O", 0.7588, 0.5004, 0.8959], ["O", 0.8835, 0.8547, 0.8151], ["O", 0.1526, 0.7959, 0.6667], ["O", 0.4391, 0.0087, 0.8749], ["O", 0.6761, 0.7031, 0.781], ["Sc", 0.1547, 0.5863, 0.8933], ["Sc", 0.7951, 0.3262, 0.6801], ["O", 0.2042, 0.0864, 0.9543], ["O", 0.0507, 0.1615, 0.864], ["Sc", 0.9345, 0.027, 0.8376], ["Sc", 0.7227, 0.5775, 0.6216], ["O", 0.3835, 0.4544, 0.6698], ["O", 0.3903, 0.3698, 0.9791], ["O", 0.6022, 0.1237, 0.4929], ["O", 0.6584, 0.3968, 0.7953], ["Sc", 0.8859, 0.6192, 0.8758], ["O", 0.2983, 0.8586, 0.502], ["O", 0.6205, 0.51, 0.7205], ["O", 0.1218, 0.1246, 0.4859], ["O", 0.8944, 0.1385, 0.5401], ["O", 0.755, 0.7439, 0.8885], ["O", 0.1018, 0.9421, 0.8283], ["O", 0.8034, 0.8024, 0.5045], ["Sc", 0.6199, 0.6182, 0.9083], ["Sc", 0.1993, 0.9903, 0.5343], ["Sc", 0.9846, 0.7688, 0.7722], ["O", 0.6503, 0.5989, 0.975], ["Sc", 0.0015, 0.4605, 0.604], ["O", 0.6149, 0.2975, 0.6837], ["O", 0.8789, 0.6557, 0.7326], ["Sc", 0.029, 0.4843, 0.8137], ["O", 0.5511, 0.214, 0.8521], ["Sc", 0.4929, 0.7822, 0.784], ["O", 0.8753, 0.2522, 0.6271], ["Sc", 0.1545, 0.7433, 0.6058], ["O", 0.8787, 0.1239, 0.7892], ["O", 0.3959, 0.6964, 0.6644], ["O", 0.9801, 0.2435, 0.9483], ["O", 0.8025, 0.6507, 0.5685], ["O", 0.2963, 0.2559, 0.8923], ["Sc", 0.9414, 0.9816, 0.5728], ["O", 0.4861, 0.2745, 0.5714], ["O", 0.0079, 0.8154, 0.5862], ["O", 0.8531, 0.4043, 0.9802], ["O", 0.0829, 0.2891, 0.6897], ["O", 0.6876, 0.7216, 0.6596], ["Sc", 0.4054, 0.5845, 0.6139], ["O", 0.2787, 0.1435, 0.8083], ["Sc", 0.7286, 0.7788, 0.7197], ["O", 0.664, 0.5938, 0.4845], ["O", 0.5499, 0.4883, 0.6116], ["O", 0.8783, 0.4019, 0.7329], ["Sc", 0.6487, 0.1215, 0.8989], ["O", 0.393, 0.9389, 0.7766], ["Sc", 0.2901, 0.7988, 0.7069], ["O", 0.1045, 0.5574, 0.7586], ["O", 0.0777, 0.0712, 0.7418], ["Sc", 0.4479, 0.1018, 0.8163], ["O", 0.7153, 0.0215, 0.9499], ["Sc", 0.272, 0.5319, 0.7815], ["O", 0.3721, 0.9364, 0.953], ["O", 0.5437, 0.9139, 0.5227], ["Sc", 0.405, 0.8325, 0.5583], ["O", 0.0028, 0.4744, 0.8851], ["O", 0.6673, 0.152, 0.598], ["Sc", 0.4906, 0.3289, 0.64], ["Sc", 0.5367, 0.8264, 0.6514], ["O", 0.2528, 0.8957, 0.5883], ["O", 0.8627, 0.863, 0.9809], ["Sc", 0.4626, 0.5731, 0.7128], ["O", 0.4407, 0.4937, 0.511], ["Sc", 0.7912, 0.259, 0.569], ["O", 0.6475, 0.9402, 0.776], ["O", 0.9757, 0.9556, 0.9032], ["Sc", 0.3759, 0.3978, 0.9143], ["Sc", 0.9509, 0.723, 0.5358], ["Sc", 0.878, 0.3676, 0.9159], ["O", 0.4037, 0.4391, 0.757], ["Sc", 0.3039, 0.2652, 0.5707], ["Sc", 0.9903, 0.2272, 0.7465], ["O", 0.8317, 0.1621, 0.7044], ["O", 0.7561, 0.259, 0.8922], ["O", 0.4818, 0.9604, 0.6052], ["O", 0.9388, 0.0183, 0.6406], ["Sc", 0.0906, 0.8255, 0.8754], ["Sc", 0.9841, 0.5261, 0.7052], ["O", 0.8648, 0.4954, 0.6505], ["O", 0.2133, 0.325, 0.5157], ["Sc", 0.0565, 0.1076, 0.9235]]}, "definitions": "The barrier for holes is the channel's valence edge less the insulator's, and that for electrons is the insulator's conduction edge less the channel's. By our own rule, the glass's valence edge passes over one filled level for every 20 anions, which in oxides usually puts it 0.2 to 0.7 eV under the highest, and with nitrogen can put it further. Its conduction edge passes over up to as many empty levels that are spread over fewer than ten atoms.", "run_times": ["r²SCAN and HSE06 on the channel's crystal in our DFT code (8 atoms): 46 s on 16 vCPUs (Intel Xeon).", "melt, quench and vibrations of the glass with PET-MAD, 6 runs (105 atoms): 959 to 2,937 s each on 4 vCPUs (AMD EPYC, Intel Xeon).", "r²SCAN relaxation of the glass in our DFT code, 6 runs (105 atoms): 75 to 466 s each on 16 vCPUs (AMD EPYC, Intel Xeon).", "levels of the glass in our DFT code, once with HSE06 and twice with dielectric-dependent PBE0, 6 runs (105 atoms): 253 to 497 s each on 16 vCPUs (AMD EPYC).", "melt and quench of the insulator on the channel with PET-MAD, 10 runs (235 atoms): 1,271 to 2,011 s each on 16 vCPUs (AMD EPYC).", "r²SCAN relaxation of the stack in our DFT code, 10 runs (235 atoms): 211 to 607 s each on 16 vCPUs (AMD EPYC, Intel Xeon)."]}